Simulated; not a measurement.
{"formula": "Ti3CrCo2", "space_group": "P4/mmm", "property": "optical response and colour of a metal", "method": {"name": "r²SCAN", "program": "dft", "known_error": "In our tests on 21 metals, its reflectance near 633 nm missed the measured one by 4 percentage points in the median, but by 19 to 28 in copper, TiN and AuAl₂, and in an earlier test by 38 in VN."}, "notes": ["The spectrum is that of independent particles, without local fields or spin–orbit coupling. The free electrons' damping isn't calculated, but taken as 0.1 eV. The transitions between bands are smeared by 0.1 eV, and their lifetimes, which would smooth peaks and dips, are left out.", "A reflectance is a flat surface's at normal incidence, and the colour is that of its mirror reflection in daylight. They and ε are means over polarisations. The film is free-standing and has that mean ε, and the sunlight is AM1.5G. The sphere is far smaller than the wavelength, and a value for a range is a mean over photon energy.", "These are the figures of the magnetic order that is given, and can change much with that order. The plasma energy and colour can be far off if the moments are false.", "The lowest plasmon is taken as the first energy at which ε₁ rises through zero with an ε₂ under 2, or under 5 if that zero is sharp. The strongest peak of energy loss can lie far higher. Over 8 eV ε₁ often grazes zero, so the plasmon can be many eV wide, and another zero could have counted. Its energy hasn't been tested against measurement.", "The remaining notes are on the crystal's structure and ground state.", "r²SCAN puts the magnetic metals Cr, Fe and Co too low in energy beside many of their compounds, so one that has been made can seem unstable, most of all where that element is among its competing phases.", "r²SCAN can give a metal moments that are too large, or that the real one lacks, and can choose the wrong order."], "values": {"unscreened_plasma_energy_of_free_electrons_eV": 3.68, "least_unscreened_plasma_energy_over_polarisations_eV": 3.15, "polarisation_of_plasmon_and_onset": "across c", "lowest_plasmon_eV": 16.07, "interband_onset_eV": null, "reflectance_percent": {"450 nm": 56, "550 nm": 53, "633 nm": 49, "650 nm": 48}, "permittivity_at_633_nm": {"ε1": 16, "ε2": 20}, "interband_ε2": {"0.5 eV": 54, "0.75 eV": 42, "1 eV": 22, "1.25 eV": 17, "1.5 eV": 20, "2 eV": 20, "3 eV": 28, "5 eV": 8.7}, "colour_CIELAB": {"L*": 77, "a*": -1, "b*": -4, "C*": 4}, "sunlight_absorbed_by_an_opaque_piece_percent": 46, "daylight_through_a_10_nm_film_percent": 17, "width_of_hyperbolic_range_eV": 0.0, "absorption_of_a_small_sphere_in_water_um2_per_um3": {"400 to 700 nm": 7.7, "700 to 1350 nm": 5.2}, "mean_interband_ε2_from_800_to_2500_nm": 30}, "structure": {"cell": {"a": 2.993, "c": 9.13}, "sites": [["Ti", "1a", 0, 0, 0], ["Ti", "2g", 0, 0, 0.3287], ["Cr", "1d", 0.5, 0.5, 0.5], ["Co", "2h", 0.5, 0.5, 0.1601]], "relaxed_in": "r²SCAN", "starting_structure": "a calculated one from the Alexandria database"}, "ground_state": {"method": "r²SCAN", "program": "dft", "energy_above_hull_meV_per_atom": 27, "magnetic_order": "ferrimagnetic"}, "notes_on_the_results": {"notes": ["The free electrons' plasma energy is 3.68 eV (3.9 across c and 3.2 along c). The plasmon is given for light polarised across c, where the crystal conducts best. That polarisation's ε₁ first rises through zero at 1.07 eV, but with an ε₂ of 20 that is too damped to count as a plasmon. The lowest zero that is sharp, or has little loss, is the plasmon at 16.07 eV.", "Up to 8 eV, the mean ε₂ of the transitions between bands has a local peak of 29 at 2.8 eV. For light polarised across c, the ε₂ of the transitions between bands is already over 1 at 0.3 eV, the lowest energy that is looked at, so no onset is given. A clear window, in which it stays under 1 just above the plasmon, is looked for only where the plasmon lies under 5 eV.", "Between 0.5 and 5 eV, a small sphere of it in water absorbs with its most prominent peak at 1.12 eV, where its cross-section for each volume is 6.0 μm² per μm³ and ε is 0.95 + 19i for the polarisation that absorbs most. By 5 eV that cross-section has risen further, to 50. The sphere's plasmon needs ε₁ near −3.5 and a small ε₂.", "From 0.44 eV to 0.74 eV, ε₁ is negative for one polarisation and positive for another, and that is the widest of several such stretches. But to count as hyperbolic it has to be larger in size than ε₂ in both, and no such range is 0.05 eV wide. Within that stretch it comes nearest at 0.55 eV, where ε is −19 + 69i across c and 13 + 58i along c."]}, "run_times": {"this_property": ["r²SCAN single point with independent-particle optics (6 atoms, 1,152 k-points, 102 bands, k·p interpolation between the k-points, spin-polarised): 2.1 min on 4 vCPUs (Intel Xeon)."]}}